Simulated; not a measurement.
{"formula": "Cd3Sc2Ge3O12", "space_group": "Ia-3d", "property": "Bader charges", "method": {"name": "r²SCAN, with Bader's analysis of the density", "program": "our DFT code", "known_error": "In our tests on over 100 crystals, our DFT code's and VASP's mean charges of an element differed by 0.01 e in the median, and by about 0.3 e at most, in perchlorates, where our DFT code's match a calculation with all the electrons."}, "notes": ["A Bader charge is not an oxidation state: in a salt it's usually smaller, and in an alloy it also counts how the atoms share the space.", "Our own script averages the atoms' charges, and gives any maximum of the density on a bond between two like atoms of a non-metal or metalloid to those atoms.", "The remaining notes are on the crystal's structure and ground state.", "The gap in r²SCAN is typically 20 to 30% too narrow, by our tests."], "values": {"mean_charges_e": {"Cd": 1.39, "Sc": 2.16, "Ge": 2.44, "O": -1.32}, "mean_basin_volumes_Å3": {"Cd": 14.1, "Sc": 8.1, "Ge": 7.9, "O": 13.4}}, "structure": {"cell": {"a": 12.473}, "sites": [["Cd", "24c", 0.125, 0, 0.25], ["Sc", "16a", 0, 0, 0], ["Ge", "24d", 0.375, 0, 0.25], ["O", "96h", 0.034, 0.0526, 0.6557]], "relaxed_in": "r²SCAN", "starting_structure": "a measured one from the Crystallography Open Database"}, "ground_state": {"method": "r²SCAN", "program": "our DFT code", "energy_above_hull_meV_per_atom": 0, "magnetic_order": "none"}, "run_times": {"this_property": ["Our DFT code, r²SCAN single point with Bader charges (80 atoms, 4×4×4 k-mesh): 1.8 min on 16 vCPUs (Intel Xeon)."]}}